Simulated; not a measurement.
{"formula": "Na3Li3V2F12", "space_group": "R-3c", "property": "effective masses", "method": {"name": "r²SCAN+U without spin–orbit coupling or phonons, as the bare bands' conductivity masses, averaged over each edge's carriers at 300 K", "program": "The DFT code and BoltzTraP2 26.3.1"}, "notes": ["A carrier's mass is the harmonic mean over directions.", "The distance to the next band is the least at one k-point, among the states within 0.1 eV of the edge.", "The masses are averaged over magnetic domains.", "A density-of-states mass is that of one band with both spins which would hold as many carriers.", "The moments are held in their order, which a real crystal may have lost at 300 K. Another order, even of nearly the same energy, can halve or double a heavy mass.", "Values are capped at 50 mₑ. A heavier mass is only rough, and the interpolation's noise can make it far too light.", "These masses can depend strongly on the U, and with the same U two codes differed by a quarter in one of our tests. Real carriers in such a crystal may hop as small polarons, which are left out.", "The remaining notes are on the crystal's structure and ground state.", "In our tests on five chlorides and bromides, the gap in r²SCAN with a U was up to 1.5 eV too narrow. We have tested no fluoride, whose gap may be several eV too narrow.", "r²SCAN+U can choose the wrong magnetic order, or give one to a crystal that really has none.", "With a U, an order of the d orbitals can distort a crystal far more than it really does."], "caution": "Some of these results are doubtful; see the notes after them.", "values": {"electron_mass_mₑ": "over 50", "electron_masses_by_direction_mₑ": {"in the ab plane": "over 50", "along c": "over 50"}, "electron_density_of_states_mass_mₑ": 26, "effective_density_of_conduction_states_at_300_K_per_cm3": 3.3e+21, "conduction_bottom_at": "Γ", "distance_to_the_next_conduction_band_of_its_spin_eV": 0.0, "distance_to_the_conduction_bottom_of_the_other_spin_eV": 1.24, "hole_mass_mₑ": "over 50", "hole_masses_by_direction_mₑ": {"in the ab plane": "over 50", "along c": "over 50"}, "hole_density_of_states_mass_mₑ": 13, "effective_density_of_valence_states_at_300_K_per_cm3": 1.2e+21, "valence_top_at": "Γ", "distance_to_the_next_valence_band_of_its_spin_eV": 0.0, "distance_to_the_valence_top_of_the_other_spin_eV": "over 3"}, "structure": {"cell": {"a": 17.412, "c": 10.673}, "sites": [["Na", "18e", 0.1249, 0, 0.25], ["Na", "18e", 0.6238, 0, 0.25], ["Li", "36f", 0.0418, 0.2083, 0.5835], ["V", "6b", 0, 0, 0], ["V", "18d", 0.5, 0, 0], ["F", "36f", 0.0049, 0.0908, 0.6113], ["F", "36f", 0.0421, 0.2811, 0.8773], ["F", "36f", 0.0624, 0.2411, 0.4178], ["F", "36f", 0.0712, 0.5251, 0.8485]], "relaxed_in": "r²SCAN+U (U = 1 eV on V)", "starting_structure": "a calculated one from the Materials Project"}, "ground_state": {"method": "r²SCAN+U", "program": "dft", "energy_above_hull_meV_per_atom": 0, "magnetic_order": "ferromagnetic", "kind_of_order_is_decided_in_this_method": false}, "notes_on_the_results": {"notes": ["Electrons, whose edge lies at Γ: 510 mₑ in the ab plane and 260 along c, with a harmonic mean of 380. Their density-of-states mass, that of one band with both spins which would hold as many carriers as all their valleys do, is 25.6 mₑ. At the edge's own wavevector, the next band of its spin lies 0.01 eV higher. Among the states within 0.1 eV of the edge, that vertical distance falls to zero. The other spin's edge lies about 1.24 eV higher.", "Holes, whose edge lies at Γ: 66 mₑ in the ab plane and 77 along c, with a harmonic mean of 69. Their density-of-states mass, that of one band with both spins which would hold as many carriers as all their valleys do, is 13.2 mₑ. At the edge's own wavevector, the next band of its spin lies 0.03 eV lower. Among the states within 0.1 eV of the edge, that vertical distance falls to zero. The other spin's edge lies about 3.53 eV lower.", "The gap of these bands, 1.84 eV, is well under HSE06's, 3.65, but HSE06 can overstate the gaps of such compounds, so either may be the nearer.", "The interpolation failed our checks on a uniform k-mesh of 64 points, so these masses are from one of 180, with any finer points near the band edges.", "The remaining notes are on the crystal's structure and ground state.", "The crystal's structure is within 0.1 Å of space group Ia-3d.", "The crystal's relaxation began in space group Ia-3d with 80 atoms in the primitive cell, and didn't keep that symmetry.", "The magnetic order is undecided, since the lowest states are too close to rank with confidence."], "on_the_method": {"known_error": "We have no test on magnets or on bands as narrow as its electrons' and holes', whose masses depend strongly on the functional and the U, and whose real carriers often hop as small polarons."}}, "run_times": {"this_property": ["r²SCAN+U single point with band energies, 12 runs (80 atoms, 48 k-points, spin-polarised): from 2.1 min (bands at 36 k-points) to 13 min (bands at 160 k-points) on 16 vCPUs, summing to 1.7 h.", "BoltzTraP2, band interpolation and Boltzmann transport, 2 runs (80 atoms, 24 bands): 5 s (60 irreducible k-points) and 5 s (327 irreducible k-points) on 4 vCPUs (Intel Xeon).", "Together these used 28 vCPU-hours."]}}